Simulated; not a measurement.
{"formula": "YPt", "space_group": "Pnma", "property": "relaxed structure and formation energy", "method": {"name": "r²SCAN", "program": "our DFT code", "known_error": "On alloys and other crystals with few anions or none in our tests, it missed measured formation enthalpies by 0.05 eV per atom and volumes by 1.5% on average."}, "notes": ["A learned potential took the relaxation's first steps, and DFT finished it. No distortion of lower symmetry was looked for, except any that an order of spins or orbitals brings, so the crystal may be unstable against one.", "The values with spin–orbit coupling rest on a further run, with no atom moved. All the others leave it out. In our tests on six compounds, our DFT code and VASP differed by 0.01 eV per atom on average in the coupling's effect on the formation energy.", "The hull is built from a list of measured and predicted phases of these elements, in the same method. Most of those were relaxed by a learned potential and then loosely by DFT, which in a few left the potential's cell as it was.", "In our tests the cohesive energies of 22 transition metals missed by 0.4 eV per atom on average, and a compound carries its elements' errors in proportion.", "The states at the Fermi level are averaged over about 0.1 eV.", "The formation energy is relative to hcp Y (ferromagnetic in r²SCAN, unlike the real metal; the moments lower it by about 40 meV per atom) and fcc Pt."], "values": {"formation_energy_eV_per_atom": -1.352, "energy_above_hull_meV_per_atom": 0, "cohesive_energy_eV_per_atom": 6.25, "band_gap_eV": 0.0, "states_at_fermi_level_per_eV_per_atom": 0.57, "unenhanced_sommerfeld_coefficient_mJ_per_K2_per_mol_of_atoms": 1.34, "density_g_per_cm3": 10.69, "volume_Å3_per_atom": 22.06, "magnetic_order": "none", "formation_energy_with_spin_orbit_eV_per_atom": -1.317, "band_gap_with_spin_orbit_eV": 0.0, "states_at_fermi_level_with_spin_orbit_per_eV_per_atom": 0.59, "dimensions_of_bonding": 3, "is_polar": false, "nearest_neighbours_Å": {"Y–Pt": 2.88}, "neighbours": {"Y": "7 Pt at 2.88 to 3.03 Å and 8 Y (4 at 3.70, 2 at 3.74 and 2 at 3.76 Å)", "Pt": "7 Y at 2.88 to 3.03 Å and 2 Pt at 2.89 Å"}, "lowest_mixture_of_other_formulas": [{"formula": "Y5Pt4", "space_group": "Pnma", "share_of_atoms": 0.562, "formation_energy_eV_per_atom": -1.225, "structure_is_from": "the Materials Project"}, {"formula": "Y3Pt4", "space_group": "R-3", "share_of_atoms": 0.438, "formation_energy_eV_per_atom": -1.296, "structure_is_by_analogy": true}], "energy_above_that_mixture_meV_per_atom": -95}, "measured": ["The measured enthalpy of formation is −1.078 ± 0.024 eV per atom, by direct-synthesis calorimetry, taken here to be of the form with space group Pnma (Selhaoui and Kleppa, Journal de Chimie Physique et de Physico-Chimie Biologique, 1993).", "A measured enthalpy of formation is usually for about 298 K, and from the elements in their standard states. It includes zero-point motion and the heat that the compound and its elements take up from 0 K, which a calculated formation energy leaves out.", "Measured: formation enthalpy -1.078 eV/atom (powder, direct synthesis calorimetry at 1473 K).", "Measured: formation enthalpy -208 kJ/mol (powder, direct synthesis calorimetry at 1473 K)."], "structure": {"cell": {"a": 7.08, "b": 4.489, "c": 5.554}, "sites": [["Y", "4c", 0.1823, 0.25, 0.1407], ["Pt", "4c", 0.0433, 0.25, 0.6536]], "relaxed_in": "r²SCAN", "before_relaxation": {"source": "a calculated one from the Materials Project", "space_group": "Pnma", "cell": {"a": 7.046, "b": 4.514, "c": 5.552}, "sites": [["Y", "4c", 0.182, 0.25, 0.1396], ["Pt", "4c", 0.0428, 0.25, 0.6529]]}}, "notes_on_the_results": {"notes": ["Another structure of this formula, one built by analogy with a form of YPd, in space group Cmcm, lies 10 meV per atom above the crystal.", "The relaxed crystal is itself among the listed phases, one from the Materials Project, and the Materials Project or the COD lists a sample in its space group.", "No lower state came from starting with parallel or opposed spins."]}, "run_times": {"relaxation_and_ground_state": ["Our DFT code, r²SCAN single point, 10 runs (8 atoms): from 5 s (192 k-points, light settings) to 37 s (180 k-points, spin-polarised, light settings) on 4 vCPUs (AMD EPYC), summing to 3.1 min.", "Our DFT code, r²SCAN single point, 2 runs (16 atoms, 96 k-points, spin-polarised, light settings): 28 to 51 s each on 16 vCPUs.", "Our DFT code, r²SCAN relaxation (8 atoms, 224 k-points, 6 steps): 41 s on 16 vCPUs (AMD EPYC).", "Our DFT code, r²SCAN single point with band energies (8 atoms, 240 k-points, bands at 240 k-points): 10 s on 16 vCPUs (AMD EPYC).", "Our DFT code, r²SCAN single point with density of states (8 atoms, 96 k-points, 768-point k-mesh for the density of states): 22 s on 4 vCPUs (AMD EPYC).", "Our DFT code, r²SCAN+SOC single point with density of states (8 atoms, 96 k-points, 768-point k-mesh for the density of states): 55 s on 16 vCPUs (AMD EPYC).", "Together these used 63 vCPU-minutes."]}}